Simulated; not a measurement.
{"formula": "Cr5Mn", "space_group": "C2/m", "property": "relaxed structure and formation energy", "method": {"name": "r²SCAN", "program": "dft", "known_error": "On magnetic metals in our tests, it missed measured formation enthalpies by 0.08 eV per atom and volumes by 2% on average. Its competing phases and elements may have used any of our builds. Put on one zero, their energies agreed within 0.13 meV per atom in nine of ten, but about one magnetic run in fifty ended in another state."}, "notes": ["A learned potential took the relaxation's first steps, and DFT finished it. No distortion of lower symmetry was looked for, except any that an order of spins or orbitals brings, so the crystal may be unstable against one.", "The hull is built from a list of measured and predicted phases of these elements, in the same method. Most of those were relaxed by a learned potential and then loosely by DFT, which in a few left the potential's cell as it was.", "In our tests the cohesive energies of 22 transition metals missed by 0.4 eV per atom on average, and a compound carries its elements' errors in proportion.", "The states at the Fermi level are averaged over about 0.1 eV.", "A label such as Cr1 counts that element's sites, in the structure's order.", "The formation energy is relative to antiferromagnetic bcc Cr and antiferromagnetic δ-Mn (lower in r²SCAN than its usual form).", "r²SCAN puts the magnetic metals Cr, Fe and Co too low in energy beside many of their compounds, so one that has been made can seem unstable, most of all where that element is among its competing phases. In our tests, the formation energies of CoSb, Co₂P, Zr₂Co, HfCo₂, FeGe, FeSi and Cr₃Si lay about 0.1 to 0.2 eV per atom above measured ones, but those of Pt's alloys with Cr or Fe (CrPt₃, FePt, FePt₃ and Fe₃Pt) lay about as far below.", "r²SCAN can give a metal moments that are too large, or that the real one lacks, and can choose the wrong order.", "r²SCAN's large moments on Cr made several metals' volumes over 5% too large in our tests."], "caution": "Some of these results are doubtful; see the notes after them.", "structure": {"cell": {"a": 9.466, "b": 2.979, "c": 5.969, "beta": 108.37}, "sites": [["Cr", "2a", 0, 0, 0], ["Cr", "4i", 0.3329, 0, 0.6678], ["Cr", "4i", 0.3323, 0, 0.165], ["Mn", "2c", 0, 0, 0.5]], "relaxed_in": "r²SCAN", "before_relaxation": {"source": "a calculated one from the Alexandria database", "space_group": "C2/m", "cell": {"a": 8.975, "b": 2.839, "c": 5.681, "beta": 108.61}, "sites": [["Cr", "2a", 0, 0, 0], ["Cr", "4i", 0.3314, 0, 0.6665], ["Cr", "4i", 0.3335, 0, 0.1663], ["Mn", "2c", 0, 0, 0.5]]}}, "values": {"formation_energy_eV_per_atom": 0.026, "energy_above_hull_meV_per_atom": 26, "cohesive_energy_eV_per_atom": 3.42, "band_gap_eV": 0.0, "states_at_fermi_level_per_eV_per_atom": 0.55, "unenhanced_sommerfeld_coefficient_mJ_per_K2_per_mol_of_atoms": 1.28, "density_g_per_cm3": 6.55, "volume_Å3_per_atom": 13.31, "magnetic_order": "antiferromagnetic", "kind_of_order_is_decided_in_this_method": true, "net_moment_μB_per_formula_unit": 0.0, "dimensions_of_bonding": 3, "is_polar": false, "nearest_neighbours_Å": {"Cr–Cr": 2.57, "Cr–Mn": 2.59}, "neighbours": {"Cr1": "12 Cr (8 at 2.58 to 2.59 and 4 at 2.98 to 2.99 Å) and 2 Mn at 2.98 Å", "Cr2": "11 Cr (6 at 2.58 to 2.59 and 5 at 2.97 to 3.01 Å) and 3 Mn (2 at 2.59 and 1 at 2.99 Å)", "Cr3": "12 Cr (6 at 2.57 to 2.59 and 6 at 2.97 to 3.01 Å) and 2 Mn at 2.60 Å", "Mn": "12 Cr (8 at 2.59 to 2.60 and 4 at 2.98 to 2.99 Å) and 2 Mn at 2.98 Å"}, "lowest_mixture_of_other_formulas": [{"formula": "Cr", "share_of_atoms": 0.833}, {"formula": "Mn", "share_of_atoms": 0.167}], "energy_above_that_mixture_meV_per_atom": 26}, "notes_on_the_results": {"notes": ["Another structure of this formula, one from Alexandria in space group Cmmm, lies 1 meV per atom above the crystal, which counts as a tie, and has nearly the same volume."]}, "run_times": {"relaxation_and_ground_state": ["The learned potential PET-OMat, first guess at the structure, which DFT may not use (6 atoms): 12 s on 4 vCPUs (AMD EPYC).", "r²SCAN single point, 34 runs (6 atoms): from 17 s (135 k-points, spin-polarised) to 96 s (756 k-points, spin-polarised, light settings) on 4 vCPUs (Intel Xeon), summing to 33 min.", "r²SCAN single point, 22 runs (spin-polarised): from 6 s (12 atoms, 378 k-points, light settings) to 21 s (6 atoms, 1,620 k-points) on 16 vCPUs (AMD EPYC), summing to 4.6 min.", "r²SCAN relaxation, 8 runs (spin-polarised): from 10 s (6 atoms, 540 k-points, 7 steps) to 34 s (6 atoms, 1,470 k-points, 7 steps) on 16 vCPUs (AMD EPYC), summing to 3.1 min.", "r²SCAN single point, with its SCF unconverged, 2 runs (6 atoms, spin-polarised, light settings): 6.7 min (600 k-points) and 8.3 min (540 k-points) on 4 vCPUs (Intel Xeon).", "r²SCAN single point, 2 runs (6 atoms, spin-polarised, light settings): 61 s (600 k-points) and 2.2 min (540 k-points) on 16 vCPUs.", "r²SCAN single point (6 atoms, 120 k-points, spin-polarised): 3.5 min on 4 vCPUs (Intel Xeon).", "r²SCAN single point with band energies (12 atoms, 540 k-points, bands at 382 k-points, spin-polarised): 30 s on 16 vCPUs (AMD EPYC).", "Together these used 6.5 vCPU-hours."]}}